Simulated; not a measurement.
{"formula": "La3CuGa3", "space_group": "C2/m", "property": "electric field gradients and quadrupole couplings", "method": {"name": "r²SCAN", "program": "dft", "known_error": "In our tests on 74 crystals, 83 quadrupole couplings of various elements lay typically 10% from the measured ones, and within 25% four times in five, though small ones can be far off."}, "notes": ["The gradients are for atoms at rest. Vzz is the tensor's principal value of largest size. A coupling is the size of eQVzz/h, for the isotope's tabulated quadrupole moment Q (Stone, IAEA, INDC(NDS)-0833, 2021). A site's number counts its element's sites in the structure's order."], "values": {"sites": {"La1": {"Vzz_1e21_V_per_m2": -5.78, "asymmetry": 0.63, "isotope": "139La", "quadrupole_coupling_size_MHz": 28.8, "highest_NQR_line_MHz": 5.91}, "La2": {"Vzz_1e21_V_per_m2": 4.49, "asymmetry": 0.32, "isotope": "139La", "quadrupole_coupling_size_MHz": 22.4, "highest_NQR_line_MHz": 4.74}, "La3": {"Vzz_1e21_V_per_m2": 7.93, "asymmetry": 0.27, "isotope": "139La", "quadrupole_coupling_size_MHz": 39.5, "highest_NQR_line_MHz": 8.4}, "Cu": {"Vzz_1e21_V_per_m2": 5.33, "asymmetry": 0.26, "Vzz_axis": "at 86° to its shortest bond (to Ga)", "isotope": "63Cu", "quadrupole_coupling_size_MHz": 28.4, "highest_NQR_line_MHz": 14.4}, "Ga1": {"Vzz_1e21_V_per_m2": 4.28, "asymmetry": 0.14, "isotope": "69Ga", "quadrupole_coupling_size_MHz": 17.7, "highest_NQR_line_MHz": 8.88}, "Ga2": {"Vzz_1e21_V_per_m2": 2.89, "asymmetry": 0.58, "isotope": "69Ga", "quadrupole_coupling_size_MHz": 12.0, "highest_NQR_line_MHz": 6.31}, "Ga3": {"Vzz_1e21_V_per_m2": -2.63, "asymmetry": 0.64, "isotope": "69Ga", "quadrupole_coupling_size_MHz": 10.9, "highest_NQR_line_MHz": 5.79}}}, "structure": {"cell": {"a": 11.012, "b": 4.557, "c": 15.055, "beta": 110.23}, "sites": [["La", "4i", 0.0256, 0, 0.2671], ["La", "4i", 0.1798, 0, 0.5772], ["La", "4i", 0.3233, 0, 0.8901], ["Cu", "4i", 0.3764, 0, 0.1113], ["Ga", "4i", 0.0793, 0, 0.9546], ["Ga", "4i", 0.321, 0, 0.2689], ["Ga", "4i", 0.4706, 0, 0.5768]], "relaxed_in": "r²SCAN", "starting_structure": "a calculated one from the Alexandria database"}, "ground_state": {"method": "r²SCAN", "program": "dft", "energy_above_hull_meV_per_atom": 22, "magnetic_order": "none"}, "notes_on_the_results": {"notes": ["By Löwdin's projections, Cu's d orbitals hold 9.69 electrons, and dxy + dx²−y² − (dxz + dyz)/2 − dz² is −0.02, with z along the axis of Vzz. These counts move charge from anions to cations, so they compare only between sites with like neighbours, and to about 0.03 electron. A positive imbalance makes Vzz more positive, but uneven p orbitals, which aren't counted, often outweigh it.", "At La1, La2, La3, Ga1, Ga2 and Ga3, a coarser mesh of k-points may change the gradient by up to a quarter, or by 0.04 × 10²¹ V/m² where it is small."]}, "run_times": {"this_property": ["r²SCAN single point with electric field gradients, 2 runs (14 atoms): 25 s (288 k-points) and 47 s (576 k-points) on 16 vCPUs (AMD EPYC).", "r²SCAN single point (14 atoms, 288 k-points): 39 s on 16 vCPUs (AMD EPYC).", "Together these used 30 vCPU-minutes."]}}